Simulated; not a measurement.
{"formula": "Tl3TiOF5", "space_group": "P1", "property": "relaxed structure and formation energy", "method": {"name": "r²SCAN", "program": "our DFT code", "known_error": "On oxides and halides in our tests, it missed measured formation enthalpies by 0.07 eV per atom and volumes by 1% on average. Its competing phases and elements may have used any of our builds. Put on one zero, their energies agreed within 0.13 meV per atom in nine of ten, but about one magnetic run in fifty ended in another state."}, "notes": ["The values with spin–orbit coupling rest on a further run, with no atom moved. All the others leave it out. In our tests on six compounds, our DFT code and VASP differed by 0.01 eV per atom on average in the coupling's effect on the formation energy.", "The hull is built from a list of measured and predicted phases of these elements, in the same method. Most of those were relaxed by a learned potential and then loosely by DFT, which in a few left the potential's cell as it was.", "In our tests the cohesive energies of 22 transition metals missed by 0.4 eV per atom on average, and a compound carries its elements' errors in proportion.", "Without spin–orbit coupling, which lowers free atoms of Tl, Pb, Bi and Po, the cohesive energy is too high.", "A label such as Tl1 counts that element's sites, in the structure's order.", "Our list of phases has no other structure of this formula, so none was compared.", "In a wide-gap oxide of Ti, V, Nb, Ta, Mo or W, the gap in r²SCAN is typically 0 to 15% below the measured edge of absorption, by our tests."], "values": {"formation_energy_eV_per_atom": -2.603, "energy_above_hull_meV_per_atom": 0, "cohesive_energy_eV_per_atom": 4.42, "band_gap_eV": 3.76, "gap_is_direct": false, "least_direct_gap_eV": 3.86, "density_g_per_cm3": 7.0, "volume_Å3_per_atom": 18.3, "magnetic_order": "none", "formation_energy_with_spin_orbit_eV_per_atom": -2.546, "band_gap_with_spin_orbit_eV": 3.68, "least_direct_gap_with_spin_orbit_eV": 3.81, "dimensions_of_bonding": 3, "is_polar": true, "nearest_neighbours_Å": {"Ti–O": 1.73, "Ti–F": 1.91, "Tl–F": 2.59, "Tl–O": 2.65}, "neighbours": {"Tl1": "1 O at 2.65 Å and 3 F (1 at 2.67, 1 at 2.74 and 1 at 2.78 Å) [TlOF₃, all to one side, with angles of 59 to 114°; 2 more F at 3.00 to 3.08 Å]", "Tl2": "5 F at 2.74 to 2.82 Å and 1 O at 2.76 Å [TlF₅O octahedron, angles 75 to 105°]", "Tl3": "5 F at 2.59 to 3.01 Å and 1 O at 2.68 Å [1 more F at 3.20 Å]", "Ti": "1 O at 1.73 Å and 5 F at 1.91 to 2.12 Å [TiOF₅ octahedron, uneven bonds, angles 82 to 99°]", "O": "1 Ti at 1.73 Å and 3 Tl (1 at 2.65, 1 at 2.68 and 1 at 2.76 Å)", "F1, F2 and F5": "1 Ti at 1.93 to 2.12 Å and 3 Tl at 2.59 to 2.92 Å", "F3": "1 Ti at 1.92 Å and 2 Tl at 2.75 and 2.83 Å", "F4": "1 Ti at 1.91 Å and 3 Tl (1 at 2.79, 1 at 3.00 and 1 at 3.01 Å)"}, "shortest_distances_of_other_pairs_Å": {"Tl–Ti": 3.51, "Tl–Tl": 3.8}, "lowest_mixture_of_other_formulas": [{"formula": "Tl2TiF6", "space_group": "P-3m1", "share_of_atoms": 0.45, "formation_energy_eV_per_atom": -2.999, "structure_is_from": "the Materials Project"}, {"formula": "TlF", "space_group": "Pbcm", "share_of_atoms": 0.4, "formation_energy_eV_per_atom": -1.882, "structure_is_from": "the Materials Project"}, {"formula": "TiO2", "space_group": "I4_1/amd", "share_of_atoms": 0.15, "formation_energy_eV_per_atom": -3.326, "structure_is_from": "the Materials Project"}], "energy_above_that_mixture_meV_per_atom": -1}, "structure": {"cell": {"a": 6.014, "b": 6.119, "c": 6.61, "alpha": 64.4, "beta": 63.58, "gamma": 60.93}, "sites": [["Tl", "1a", 0, 0, 0], ["Tl", "1a", 0.2285, 0.2534, 0.2861], ["Tl", "1a", 0.477, 0.52, 0.5585], ["Ti", "1a", 0.7595, 0.7709, 0.7658], ["O", "1a", 1.0018, 0.9044, 0.6442], ["F", "1a", 0.4627, 0.606, 0.916], ["F", "1a", 0.4771, 0.046, 0.9048], ["F", "1a", 0.6192, 0.9245, 0.505], ["F", "1a", 0.8355, 0.5791, 0.0596], ["F", "1a", 0.9813, 0.4615, 0.6578]], "relaxed_in": "r²SCAN", "before_relaxation": {"source": "a guess, made by putting other elements into another crystal's structure, and relaxing or resizing it with learned potentials", "space_group": "P1", "cell": {"a": 6.068, "b": 6.324, "c": 6.346, "alpha": 62.86, "beta": 62.91, "gamma": 63.2}, "sites": [["Tl", "1a", 0, 0, 0], ["Tl", "1a", 0.2158, 0.2664, 0.2833], ["Tl", "1a", 0.4504, 0.5411, 0.5548], ["Ti", "1a", 0.746, 0.7838, 0.7614], ["O", "1a", 0.999, 0.9068, 0.6269], ["F", "1a", 0.4373, 0.6338, 0.9264], ["F", "1a", 0.4876, 0.0412, 0.9094], ["F", "1a", 0.6099, 0.9438, 0.486], ["F", "1a", 0.8182, 0.5884, 0.0725], ["F", "1a", 0.9395, 0.4925, 0.6517]]}}, "notes_on_the_results": {"notes": ["DFT reaches this structure both by itself and after a learned potential has taken the relaxation's first steps. No distortion of lower symmetry was looked for, except any that an order of spins or orbitals brings, so the crystal may be unstable against one.", "Through its 1 O and 3 F, Tl1 shares edges with 3 Tl and 1 Ti, and corners with 2 Tl (Tl–F–Tl 87 to 90°) and 2 Ti. Through its 1 O and 5 F, Tl2 shares edges with 3 Tl, and corners with 4 Tl (Tl–F–Tl 82 to 90°) and 6 Ti. Through its 1 O and 5 F, Tl3 shares edges with 4 Tl and 2 Ti, and corners with 2 Tl (Tl–F–Tl 82 to 88°) and 2 Ti. Through its 1 O and 5 F, Ti shares edges with 3 Tl, and corners with 10 Tl.", "The formation energy is relative to hcp Tl, ω-Ti (lower in r²SCAN than its usual form), O₂ molecules and F₂ molecules.", "The TiO₂ in the mixture lies 14 meV per atom below its usual form, which is in space group P4_2/mnm (COD 9001681).", "No moments survive from a start with parallel spins.", "The band gap is indirect, from the zone-boundary point k = (0, 0.5, 0) to the zone-boundary point k = (0.5, 0, 0). The least direct gap lies at the zone-boundary point k = (0, 0.5, 0). Here k is in the reciprocal axes of the conventional cell."]}, "run_times": {"relaxation_and_ground_state": ["The learned potential PET-MAD, first guess at the structure, which DFT may not use (10 atoms): 12 s on 4 vCPUs (Intel Xeon).", "Our DFT code, r²SCAN single point, 3 runs (10 atoms): from 19 s (48 k-points) to 36 s (60 k-points, spin-polarised) on 4 vCPUs (Intel Xeon), summing to 83 s.", "Our DFT code, r²SCAN relaxation, 3 runs (10 atoms): from 5 s (48 k-points, 4 steps) to 11 s (6×6×6 k-mesh, 2 steps) on 16 vCPUs (AMD EPYC), summing to 26 s.", "Our DFT code, r²SCAN relaxation (10 atoms, 36 k-points, 6 steps): 37 s on 4 vCPUs (Intel Xeon).", "Our DFT code, r²SCAN single point with band energies (10 atoms, 60 k-points, bands at 196 k-points): 10 s on 16 vCPUs (AMD EPYC).", "Our DFT code, r²SCAN single point with band energies (10 atoms, 60 k-points, bands at 45 k-points): 36 s on 4 vCPUs (Intel Xeon).", "Our DFT code, r²SCAN+SOC single point with band energies (10 atoms, 48 k-points, bands at 14 k-points): 15 s on 16 vCPUs (AMD EPYC).", "Together these used 25 vCPU-minutes."]}}